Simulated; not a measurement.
{"formula": "CsRb2AlF6", "space_group": "R-3m", "property": "relaxed structure and formation energy", "method": {"name": "r²SCAN", "program": "dft", "known_error": "On oxides and halides in our tests, it missed measured formation enthalpies by 0.07 eV per atom and volumes by 1% on average. Its competing phases and elements may have used any of our builds. Put on one zero, their energies agreed within 0.13 meV per atom in nine of ten, but about one magnetic run in fifty ended in another state."}, "notes": ["A learned potential took the relaxation's first steps, and DFT finished it. No distortion of lower symmetry was looked for, except any that an order of spins or orbitals brings, so the crystal may be unstable against one.", "The hull is built from a list of measured and predicted phases of these elements, in the same method. Most of those were relaxed by a learned potential and then loosely by DFT, which in a few left the potential's cell as it was.", "The formation energy is relative to bcc Cs, bcc Rb, fcc Al and F₂ molecules.", "The gap of a halide in r²SCAN is typically 25 to 35% too narrow, by our tests."], "values": {"formation_energy_eV_per_atom": -3.39, "energy_above_hull_meV_per_atom": 39, "cohesive_energy_eV_per_atom": 4.49, "band_gap_eV": 6.44, "gap_is_direct": false, "least_direct_gap_eV": 6.47, "density_g_per_cm3": 3.72, "volume_Å3_per_atom": 19.87, "magnetic_order": "none", "dimensions_of_bonding": 3, "is_polar": false, "nearest_neighbours_Å": {"Al–F": 1.82, "Rb–F": 2.81, "Cs–F": 2.92}, "neighbours": {"Cs": "6 F at 2.92 Å", "Rb": "9 F (3 at 2.81 and 6 at 3.00 Å)", "Al": "6 F at 1.82 Å [AlF₆ octahedron]", "F": "1 Al at 1.82 Å, 3 Rb (1 at 2.81 and 2 at 3.00 Å) and 1 Cs at 2.92 Å"}, "shortest_distances_of_other_pairs_Å": {"Rb–Al": 3.59, "Rb–Rb": 3.96}, "lowest_mixture_of_other_formulas": [{"formula": "Rb3AlF6", "space_group": "I4/m", "share_of_atoms": 0.5, "formation_energy_eV_per_atom": -3.421, "structure_is_from": "OQMD"}, {"formula": "Cs2RbAlF6", "space_group": "Fm-3m", "share_of_atoms": 0.5, "formation_energy_eV_per_atom": -3.439, "structure_is_from": "the Materials Project"}], "energy_above_that_mixture_meV_per_atom": 39}, "structure": {"cell": {"a": 5.981, "c": 19.24}, "sites": [["Cs", "3a", 0, 0, 0], ["Rb", "6c", 0, 0, 0.2168], ["Al", "3b", 0, 0, 0.5], ["F", "18h", 0.1439, 0.8561, 0.5544]], "relaxed_in": "r²SCAN", "before_relaxation": {"source": "a calculated one from the Alexandria database", "space_group": "R-3m", "cell": {"a": 6.115, "c": 19.165}, "sites": [["Cs", "3a", 0, 0, 0], ["Rb", "6c", 0, 0, 0.2175], ["Al", "3b", 0, 0, 0.5], ["F", "18h", 0.1428, 0.8572, 0.5554]]}}, "notes_on_the_results": {"notes": ["Another structure of this formula, one from the Materials Project in space group Fm-3m, lies 32 meV per atom above the crystal.", "No moments survive from a start with parallel spins.", "The band gap is indirect, from the zone-boundary point k = (0.5, 0, 0.5) to Γ. The least direct gap lies at Γ. Here k is in the reciprocal axes of the conventional cell."]}, "run_times": {"relaxation_and_ground_state": ["The learned potential PET-MAD, first guess at the structure, which DFT may not use (10 atoms): 14 s on 4 vCPUs (AMD EPYC).", "r²SCAN single point, 2 runs (10 atoms): 12 s (200 k-points) and 13 s (4×4×4 k-mesh, spin-polarised) on 4 vCPUs (Intel Xeon).", "r²SCAN relaxation (10 atoms, 4×4×4 k-mesh, 5 steps): 17 s on 4 vCPUs (Intel Xeon).", "r²SCAN single point with band energies, 2 runs (10 atoms, 4×4×4 k-mesh): 10 s (bands at 29 k-points) and 11 s (bands at 48 k-points) on 4 vCPUs (Intel Xeon).", "Together these used 5.1 vCPU-minutes."]}}